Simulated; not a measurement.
{"material": "LaGaO₃/KTa₀.₅Nb₀.₅O₃ on K₀.₅Ag₀.₅NbO₃(001)", "family": "junctions of perovskite oxides", "design": {"substrate": "K0.5Ag0.5NbO3", "face": "001", "first": "LaGaO3", "second": "KTa0.5Nb0.5O3"}, "junction": "LaGaO₃/KTa₀.₅Nb₀.₅O₃ on K₀.₅Ag₀.₅NbO₃(001)", "structure": "perovskite", "substrate": "K₀.₅Ag₀.₅NbO₃", "face": "(001)", "method": {"program": "dft", "version": "0.2.0 for most permittivities and relaxations of superlattices", "settings": "PAW at 520 eV. Each layer is relaxed in r²SCAN as a strained bulk crystal. Its band edges are those of a dielectric-dependent hybrid, which is PBE0 with its share of exact exchange set once to the inverse of the layer's electronic permittivity in r²SCAN. r²SCAN adds the shifts from a finer k-mesh and from spin–orbit coupling. The potentials at the atoms of an r²SCAN superlattice line up the two layers, whose middles are held while the interfaces relax, and the barriers are the mean of its two interfaces'."}, "check_against_measurements": {"summary": "The barrier for holes was compared with five measured junctions (Schafranek et al., 2011; Treske et al., 2015; Baniecki et al., 2017; Kim et al., 2019; Hoffmann et al., 2026), which are too few for a verdict. Two of the five are photoemission values that their authors think 0.3 and 0.4 eV too small, and two more junctions were left out since laboratories disagree. Its mean error was 0.58 eV in a value, more than the measured values' mean size of 0.34 eV, and 0.43 eV in a change between two junctions, which beats predicting no change (0.73 eV) only through one of the five. Two barriers calculated as 1.1 eV were measured as 0.16 and 0.30 eV, and one calculated as −0.54 eV as 0.15 eV. HSE06, which hadn't been chosen beforehand, did better on the same five, with 0.37 eV in a value and 0.16 eV in a change. The barrier for electrons did worse than predicting no change, with a mean error of 1.2 eV on six junctions, whose values were derived from valence offsets and gaps, or from tunnelling fits that their authors call underestimates (Kim et al., 2017 and 2019; Cho et al., 2021). Alloys and the gaps are unchecked.", "properties": {"barrier for holes": {"bar": "missed, with too few cases, an error in a change of 0.43 eV, against a bar of 0.35 and 0.73 for predicting no change, and an error in a value of 0.58 eV, against a bar of 0.17", "least_change_taken_as_resolved": "0.75 eV"}}, "failed": {"barrier for electrons": "an error in a change of 0.83 eV, against a bar of 0.13 and 0.27 for predicting no change"}}, "warnings": "An alloy is one small ordered cell, the interfaces are undoped, and the atoms don't vibrate. Whether a layer could be grown, or would relax its strain, separate or take another structure, is untested. Each bulk layer keeps a centre of inversion, so a ferroelectric is calculated unpolarised. The superlattice's free planes can polarise. In five junctions with a titanate, barring their moves in the plane changed the r²SCAN line-up by up to 0.05 eV. Relaxed in the DFT code's r²SCAN, eleven alloys' lattice constants lay from 0.1% below to 0.8% above the interpolated ones, so an alloy's strains can be out by that much. Two B cations in equal amounts are in rock-salt order, whose gap may be far from a random alloy's. The layers share an AO plane at one interface and a BO₂ plane at the other, and the barriers are the mean of the two. Those planes leave no charge even where the cations' valences differ, so any electron gas is left out.", "definitions": "The barrier for electrons is the second layer's conduction edge less the first's, and that for holes is the first's valence edge less the second's. Of the four methods, the last is the result, and the only one that the check against measurements speaks of. The substrate only sets the lattice in the plane. Strain is positive under tension, against a lattice that in an alloy is interpolated linearly between calculated ones.", "barriers_from_the_first_layer_into_the_second_eV": {"r²SCAN": {"electrons": -2.079, "holes": 0.19}, "HSE06": {"electrons": -2.13, "holes": 0.136}, "dielectric-dependent hybrid": {"electrons": -2.135, "holes": -0.007}, "that hybrid with spin–orbit coupling": {"electrons": -2.219, "holes": -0.008}}, "calculated_alignment": "between straddling and staggered, as one barrier is under 0.1 eV", "layers": [{"material": "LaGaO₃", "is_an_ordered_model_of_an_alloy": false, "strains_along_the_cell_vectors_in_the_plane_percent": [1.71, 1.71], "principal_strains_in_the_plane_percent": [1.71, 1.71], "strain_along_the_growth_percent": -1.52, "mean_bonds_A": {"Ga–O": 1.995}, "mean_B_O_B_angles_degrees": {"in the plane": 159.9, "across the plane": 155.6}, "electronic_permittivity_r2scan": 4.65, "share_of_exact_exchange": 0.215, "orbitals_of_the_edges_r2scan": {"valence": {"O 2p": 0.935, "La 5p": 0.015, "La 5d": 0.036, "La 4f": 0.009}, "conduction": {"O 2s": 0.249, "O 2p": 0.097, "Ga 4s": 0.511, "La 5s": 0.013, "La 6s": 0.076, "La 5d": 0.048, "La 4f": 0.007}}, "gap_eV": {"r²SCAN": 4.154, "HSE06": 5.178, "dielectric-dependent hybrid": 5.555, "that hybrid with spin–orbit coupling": 5.556}, "structure_before_relaxing_A": {"symbols": ["O", "O", "O", "O", "O", "O", "O", "O", "O", "O", "O", "O", "Ga", "Ga", "Ga", "Ga", "La", "La", "La", "La"], "cell": [[5.603, 0.0, 0.0], [0.0, 5.603, 0.0], [0.0, 0.0, 7.71132]], "positions": [[1.260675, 1.540825, -0.192805], [4.062175, 1.260675, 0.192805], [1.540825, 4.342325, -0.192805], [4.342325, 4.062175, 0.192805], [0.280118, 0.0, 1.92783], [2.521382, 2.8015, 1.92783], [1.260675, 1.540825, 4.048466], [4.062175, 1.260675, 3.662855], [1.540825, 4.342325, 4.048466], [4.342325, 4.062175, 3.662855], [-0.280118, 0.0, 5.78349], [3.081618, 2.8015, 5.78349], [0.0, 0.0, 0.0], [2.8015, 2.8015, 0.0], [0.0, 0.0, 3.85566], [2.8015, 2.8015, 3.85566], [2.8015, 0.0, 1.92783], [0.0, 2.8015, 1.92783], [2.8015, 0.0, 5.78349], [0.0, 2.8015, 5.78349]]}, "structure_after_relaxing_A": {"symbols": ["O", "O", "O", "O", "O", "O", "O", "O", "O", "O", "O", "O", "Ga", "Ga", "Ga", "Ga", "La", "La", "La", "La"], "cell": [[5.603, 0.0, 0.0], [0.0, 5.603, 0.0], [0.0, 0.0, 7.671714]], "positions": [[1.267691, 1.538561, 7.376797], [4.069191, 1.262939, 0.294917], [1.533809, 4.340061, 7.376797], [4.335309, 4.064439, 0.294917], [0.408521, 0.067402, 1.917928], [2.392979, 2.868902, 1.917928], [1.267691, 1.538561, 4.130773], [4.069191, 1.262939, 3.54094], [1.533809, 4.340061, 4.130773], [4.335309, 4.064439, 3.54094], [5.194479, -0.067402, 5.753785], [3.210021, 2.734098, 5.753785], [0.0, -0.0, 0.0], [2.8015, 2.8015, 0.0], [0.0, -0.0, 3.835857], [2.8015, 2.8015, 3.835857], [2.831321, -0.137283, 1.917928], [-0.029821, 2.664217, 1.917928], [2.771679, 0.137283, 5.753785], [0.029821, 2.938783, 5.753785]]}}, {"material": "KTa₀.₅Nb₀.₅O₃", "is_an_ordered_model_of_an_alloy": true, "strains_along_the_cell_vectors_in_the_plane_percent": [-0.78, -0.78], "principal_strains_in_the_plane_percent": [-0.78, -0.78], "strain_along_the_growth_percent": 0.3, "mean_bonds_A": {"Ta–O": 1.987, "Nb–O": 1.989}, "mean_B_O_B_angles_degrees": {"in the plane": 180.0, "across the plane": 180.0}, "electronic_permittivity_r2scan": 5.28, "share_of_exact_exchange": 0.19, "orbitals_of_the_edges_r2scan": {"valence": {"O 2p": 1.0}, "conduction": {"Ta 5d": 0.426, "Nb 4d": 0.569}}, "gap_eV": {"r²SCAN": 2.265, "HSE06": 3.185, "dielectric-dependent hybrid": 3.413, "that hybrid with spin–orbit coupling": 3.329}, "structure_before_relaxing_A": {"symbols": ["O", "O", "O", "O", "O", "O", "O", "O", "O", "O", "O", "O", "Ta", "Nb", "Nb", "Ta", "K", "K", "K", "K"], "cell": [[5.603, 0.0, 0.0], [0.0, 5.603, 0.0], [0.0, 0.0, 8.023569]], "positions": [[1.260675, 1.540825, -0.200591], [4.062175, 1.260675, 0.200591], [1.540825, 4.342325, -0.200591], [4.342325, 4.062175, 0.200591], [0.280148, 0.0, 2.005892], [2.521352, 2.8015, 2.005892], [1.260675, 1.540825, 4.212375], [4.062175, 1.260675, 3.811194], [1.540825, 4.342325, 4.212375], [4.342325, 4.062175, 3.811194], [-0.280148, 0.0, 6.017677], [3.081648, 2.8015, 6.017677], [0.0, 0.0, 0.0], [2.8015, 2.8015, 0.0], [0.0, 0.0, 4.011785], [2.8015, 2.8015, 4.011785], [2.8015, 0.0, 2.005892], [0.0, 2.8015, 2.005892], [2.8015, 0.0, 6.017677], [0.0, 2.8015, 6.017677]]}, "structure_after_relaxing_A": {"symbols": ["O", "O", "O", "O", "O", "O", "O", "O", "O", "O", "O", "O", "Ta", "Nb", "Nb", "Ta", "K", "K", "K", "K"], "cell": [[5.603, 0.0, 0.0], [0.0, 5.603, 0.0], [0.000136, 0.0, 8.009922]], "positions": [[1.400508, 1.400613, 8.009815], [4.202448, 1.400437, 0.0001], [1.400688, 4.202563, 8.009823], [4.202627, 4.202387, 0.000108], [0.000157, 3.1e-05, 1.999436], [2.801411, 2.801531, 2.005525], [1.401016, 1.401063, 4.005061], [4.20194, 1.400887, 4.004854], [1.401195, 4.202113, 4.005069], [4.20212, 4.201937, 4.004861], [5.602979, -3.1e-05, 6.010486], [2.801725, 2.801469, 6.004397], [-0.0, 0.0, 0.0], [2.8015, 2.8015, 0.0], [6.8e-05, 0.0, 4.004961], [2.801568, 2.8015, 4.004961], [2.801547, 8e-06, 2.002411], [2.1e-05, 2.801508, 2.002551], [2.801589, -8e-06, 6.007512], [0.000115, 2.801492, 6.007372]]}}], "superlattice": {"thicknesses_A": {"KTa₀.₅Nb₀.₅O₃": 22.0, "LaGaO₃": 24.9}, "atoms_held": [1, 3, 6, 8, 11, 14, 17, 20, 23, 26, 29, 31, 34, 36, 39, 42, 45, 48, 51, 53, 56, 59, 63, 66, 70, 73, 76, 79, 82, 85, 89, 92, 95, 98, 102, 105, 108, 111, 115, 118], "structure_before_relaxing_A": {"symbols": ["O", "O", "O", "O", "O", "O", "O", "O", "O", "O", "O", "O", "O", "O", "O", "O", "O", "O", "O", "O", "O", "O", "O", "O", "O", "O", "O", "O", "O", "O", "O", "O", "O", "Ta", "Ta", "Ta", "Nb", "Nb", "Nb", "Nb", "Nb", "Ta", "Ta", "Ta", "K", "K", "K", "K", "K", "K", "K", "K", "K", "K", "K", "O", "O", "O", "O", "O", "O", "O", "O", "O", "O", "O", "O", "O", "O", "O", "O", "O", "O", "O", "O", "O", "O", "O", "O", "O", "O", "O", "O", "O", "O", "O", "O", "O", "O", "O", "O", "O", "O", "O", "Ga", "Ga", "Ga", "Ga", "Ga", "Ga", "Ga", "Ga", "Ga", "Ga", "Ga", "Ga", "Ga", "La", "La", "La", "La", "La", "La", "La", "La", "La", "La", "La", "La", "La"], "cell": [[5.603, 0.0, 0.0], [0.0, 5.603, 0.0], [0.000374, 0.0, 46.960356]], "positions": [[1.400746, 1.400613, 46.960249], [1.400508, 1.400613, 8.009815], [1.400644, 1.400613, 16.019737], [4.202584, 1.400437, 8.010022], [4.20272, 1.400437, 16.019944], [1.400926, 4.202563, 46.960257], [1.400688, 4.202563, 8.009823], [1.400824, 4.202563, 16.019745], [4.202763, 4.202387, 8.01003], [4.202899, 4.202387, 16.019952], [0.000157, 3.1e-05, 1.999436], [0.000293, 3.1e-05, 10.009358], [0.000429, 3.1e-05, 18.01928], [2.801411, 2.801531, 2.005525], [2.801547, 2.801531, 10.015447], [2.801683, 2.801531, 18.025369], [1.401016, 1.401063, 4.005061], [1.401152, 1.401063, 12.014983], [1.401288, 1.401063, 20.024905], [4.20194, 1.400887, 4.004854], [4.202076, 1.400887, 12.014776], [4.202212, 1.400887, 20.024698], [1.401195, 4.202113, 4.005069], [1.401331, 4.202113, 12.014991], [1.401467, 4.202113, 20.024913], [4.20212, 4.201937, 4.004861], [4.202256, 4.201937, 12.014783], [4.202392, 4.201937, 20.024705], [5.602979, 5.602969, 6.010486], [0.000115, 5.602969, 14.020408], [2.801725, 2.801469, 6.004397], [2.801861, 2.801469, 14.014319], [2.801997, 2.801469, 22.024241], [0.0, -0.0, -0.0], [0.000136, -0.0, 8.009922], [0.000272, -0.0, 16.019844], [2.801636, 2.8015, 8.009922], [2.801772, 2.8015, 16.019844], [6.8e-05, -0.0, 4.004961], [0.000204, -0.0, 12.014883], [0.00034, -0.0, 20.024805], [2.801568, 2.8015, 4.004961], [2.801704, 2.8015, 12.014883], [2.80184, 2.8015, 20.024805], [2.801547, 8e-06, 2.002411], [2.801683, 8e-06, 10.012333], [2.801819, 8e-06, 18.022255], [2.1e-05, 2.801508, 2.002551], [0.000157, 2.801508, 10.012473], [0.000293, 2.801508, 18.022395], [2.801589, 5.602992, 6.007512], [2.801725, 5.602992, 14.017434], [0.000115, 2.801492, 6.007372], [0.000251, 2.801492, 14.017294], [0.000387, 2.801492, 22.027216], [1.268065, 1.538561, 23.650297], [1.268065, 1.538561, 31.322011], [1.268065, 1.538561, 38.993725], [4.069565, 1.262939, 24.240131], [4.069565, 1.262939, 31.911845], [4.069565, 1.262939, 39.583559], [4.069191, 1.262939, 0.294917], [1.534183, 4.340061, 23.650297], [1.534183, 4.340061, 31.322011], [1.534183, 4.340061, 38.993725], [4.335683, 4.064439, 24.240131], [4.335683, 4.064439, 31.911845], [4.335683, 4.064439, 39.583559], [4.335309, 4.064439, 0.294917], [0.408895, 0.067402, 25.863142], [0.408895, 0.067402, 33.534856], [0.408895, 0.067402, 41.20657], [2.393353, 2.868902, 25.863142], [2.393353, 2.868902, 33.534856], [2.393353, 2.868902, 41.20657], [1.268065, 1.538561, 28.075987], [1.268065, 1.538561, 35.747701], [1.268065, 1.538561, 43.419415], [4.069565, 1.262939, 27.486154], [4.069565, 1.262939, 35.157868], [4.069565, 1.262939, 42.829582], [1.534183, 4.340061, 28.075987], [1.534183, 4.340061, 35.747701], [1.534183, 4.340061, 43.419415], [4.335683, 4.064439, 27.486154], [4.335683, 4.064439, 35.157868], [4.335683, 4.064439, 42.829582], [5.194853, 5.535598, 22.027285], [5.194853, 5.535598, 29.698999], [5.194853, 5.535598, 37.370713], [5.194853, 5.535598, 45.042427], [3.210395, 2.734098, 29.698999], [3.210395, 2.734098, 37.370713], [3.210395, 2.734098, 45.042427], [0.000374, -0.0, 23.945214], [0.000374, -0.0, 31.616928], [0.000374, -0.0, 39.288642], [2.801874, 2.8015, 23.945214], [2.801874, 2.8015, 31.616928], [2.801874, 2.8015, 39.288642], [2.8015, 2.8015, 0.0], [0.000374, -0.0, 27.781071], [0.000374, -0.0, 35.452785], [0.000374, -0.0, 43.124499], [2.801874, 2.8015, 27.781071], [2.801874, 2.8015, 35.452785], [2.801874, 2.8015, 43.124499], [2.831695, 5.465717, 25.863142], [2.831695, 5.465717, 33.534856], [2.831695, 5.465717, 41.20657], [5.573553, 2.664217, 25.863142], [5.573553, 2.664217, 33.534856], [5.573553, 2.664217, 41.20657], [2.772053, 0.137283, 22.027285], [2.772053, 0.137283, 29.698999], [2.772053, 0.137283, 37.370713], [2.772053, 0.137283, 45.042427], [0.030195, 2.938783, 29.698999], [0.030195, 2.938783, 37.370713], [0.030195, 2.938783, 45.042427]]}, "structure_after_relaxing_A": {"symbols": ["O", "O", "O", "O", "O", "O", "O", "O", "O", "O", "O", "O", "O", "O", "O", "O", "O", "O", "O", "O", "O", "O", "O", "O", "O", "O", "O", "O", "O", "O", "O", "O", "O", "Ta", "Ta", "Ta", "Nb", "Nb", "Nb", "Nb", "Nb", "Ta", "Ta", "Ta", "K", "K", "K", "K", "K", "K", "K", "K", "K", "K", "K", "O", "O", "O", "O", "O", "O", "O", "O", "O", "O", "O", "O", "O", "O", "O", "O", "O", "O", "O", "O", "O", "O", "O", "O", "O", "O", "O", "O", "O", "O", "O", "O", "O", "O", "O", "O", "O", "O", "O", "Ga", "Ga", "Ga", "Ga", "Ga", "Ga", "Ga", "Ga", "Ga", "Ga", "Ga", "Ga", "Ga", "La", "La", "La", "La", "La", "La", "La", "La", "La", "La", "La", "La", "La"], "cell": [[5.603, 0.0, 0.0], [0.0, 5.603, 0.0], [0.000374, 0.0, 46.960356]], "positions": [[1.407721, 1.391654, 46.708924], [1.400508, 1.400613, 8.009815], [1.400437, 1.396013, 16.004655], [4.202584, 1.400437, 8.010022], [4.203587, 1.397009, 16.036627], [1.377943, 4.217556, 46.699126], [1.400688, 4.202563, 8.009823], [1.399386, 4.197935, 16.00552], [4.202763, 4.202387, 8.01003], [4.203477, 4.197976, 16.03738], [0.091273, 0.004331, 2.002558], [0.000293, 3.1e-05, 10.009358], [0.051747, -0.005578, 18.019214], [2.725104, 2.815768, 2.023375], [2.801547, 2.801531, 10.015447], [2.744844, 2.793525, 18.022134], [1.392324, 1.404443, 4.037486], [1.401152, 1.401063, 12.014983], [1.454281, 1.346794, 20.149311], [4.20684, 1.403355, 3.982253], [4.202076, 1.400887, 12.014776], [4.203503, 1.38244, 19.961724], [1.393617, 4.21705, 4.041449], [1.401331, 4.202113, 12.014991], [1.446913, 4.227439, 20.143285], [4.206252, 4.218046, 3.985193], [4.202256, 4.201937, 12.014783], [4.194866, 4.206989, 19.956313], [5.589015, 5.608427, 6.018128], [0.000115, 5.602969, 14.020408], [2.811877, 2.805201, 6.015425], [2.801861, 2.801469, 14.014319], [2.962391, 2.800651, 21.960519], [-0.037839, 0.025867, 0.09984], [0.000136, 0.0, 8.009922], [0.005159, -0.002395, 16.013483], [2.801636, 2.8015, 8.009922], [2.798781, 2.79892, 16.016257], [0.007701, 0.008693, 4.065964], [0.000204, 0.0, 12.014883], [-0.007167, -0.016784, 20.030854], [2.797487, 2.810947, 3.946304], [2.801704, 2.8015, 12.014883], [2.820096, 2.785215, 20.034398], [2.804538, 0.016985, 2.004774], [2.801683, 8e-06, 10.012333], [2.804486, -0.008045, 18.001096], [-0.00782, 2.819858, 2.006757], [0.000157, 2.801508, 10.012473], [0.001339, 2.793855, 18.009471], [2.803862, 5.607569, 6.012265], [2.801725, 5.602992, 14.017434], [-0.002287, 2.8059, 6.012362], [0.000251, 2.801492, 14.017294], [0.021269, 2.778779, 22.105518], [1.5151, 1.291978, 23.781698], [1.268065, 1.538561, 31.322011], [1.26933, 1.536284, 38.998233], [4.188319, 1.343864, 24.161603], [4.069565, 1.262939, 31.911845], [4.070574, 1.260805, 39.582396], [4.245492, 1.443229, 0.031823], [1.492904, 4.253064, 23.786769], [1.534183, 4.340061, 31.322011], [1.533803, 4.33636, 38.995017], [4.187802, 4.218346, 24.168837], [4.335683, 4.064439, 31.911845], [4.335135, 4.06189, 39.581741], [4.181632, 4.254926, 0.015168], [0.3578, 0.05344, 25.886779], [0.408895, 0.067402, 33.534856], [0.398045, 0.061853, 41.189708], [2.430379, 2.82757, 25.88263], [2.393353, 2.868902, 33.534856], [2.408683, 2.871799, 41.202747], [1.249176, 1.563498, 28.062705], [1.268065, 1.538561, 35.747701], [1.216244, 1.5771, 43.373161], [4.052859, 1.245103, 27.510409], [4.069565, 1.262939, 35.157868], [4.028398, 1.211617, 42.86069], [1.572516, 4.372625, 28.060367], [1.534183, 4.340061, 35.747701], [1.580787, 4.385944, 43.38275], [4.380948, 4.024825, 27.488353], [4.335683, 4.064439, 35.157868], [4.384457, 4.017129, 42.87188], [5.384979, 5.584588, 21.96122], [5.199287, 5.52804, 29.701474], [5.194853, 5.535598, 37.370713], [5.305293, 5.587614, 45.006229], [3.208367, 2.736526, 29.70401], [3.210395, 2.734098, 37.370713], [3.122399, 2.745879, 45.024224], [0.039053, -0.03351, 23.966046], [0.000374, 0.0, 31.616928], [-0.00193, -0.004464, 39.277803], [2.79323, 2.773441, 23.962846], [2.801874, 2.8015, 31.616928], [2.804488, 2.797496, 39.282735], [2.810151, 2.832758, 0.063479], [-0.010078, 0.010259, 27.786594], [0.000374, 0.0, 35.452785], [0.020495, -0.016497, 43.09064], [2.817309, 2.811147, 27.785612], [2.801874, 2.8015, 35.452785], [2.780078, 2.789246, 43.122238], [2.797178, 5.520752, 25.875887], [2.831695, 5.465717, 33.534856], [2.830932, 5.448935, 41.198453], [5.588599, 2.705193, 25.813689], [5.573553, 2.664217, 33.534856], [5.576354, 2.648284, 41.198981], [2.82778, -0.026584, 22.259005], [2.770667, 0.150637, 29.70061], [2.772053, 0.137283, 37.370713], [2.806493, 0.08816, 45.035259], [0.033204, 2.948369, 29.683279], [0.030195, 2.938783, 37.370713], [-0.02578, 2.867548, 45.036798]]}}, "run_times": ["r²SCAN relaxation of a strained layer in the DFT code, 4 runs (20 atoms): 26 to 124 s each on 16 vCPUs (AMD EPYC, Intel Xeon).", "r²SCAN bands and permittivity of a strained layer in the DFT code, 2 runs (20 atoms): 59 to 105 s each on 16 vCPUs (AMD EPYC, Intel Xeon).", "r²SCAN, HSE06, dielectric-dependent hybrid and spin–orbit levels of a strained layer in the DFT code, 2 runs (20 atoms): 165 to 294 s each on 16 vCPUs (AMD EPYC).", "r²SCAN relaxation of the superlattice (120 atoms): 251 s on 16 vCPUs (Intel Xeon)."]}